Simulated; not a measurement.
{"formula": "NiTa2Te2O10", "space_group": "P-1", "property": "Bader charges", "method": {"name": "r²SCAN+U (U = 2.4 eV on Ni), with Bader's analysis of the density", "program": "our DFT code", "known_error": "In our tests on over 100 crystals, our DFT code's and VASP's mean charges of an element differed by 0.01 e in the median, and by about 0.3 e at most, in perchlorates, where our DFT code's match a calculation with all the electrons."}, "notes": ["Sites are numbered by element in the order of the structure's list, and are given only where an element's atoms differ by 0.05 e or more.", "A Bader charge is not an oxidation state: in a salt it's usually smaller, and in an alloy it also counts how the atoms share the space.", "Our own script averages the atoms' charges, and gives any maximum of the density on a bond between two like atoms of a non-metal or metalloid to those atoms.", "The values leave out spin–orbit coupling.", "The remaining notes are on the crystal's structure and ground state.", "In our tests on oxides of divalent Mn or Ni, the gap in r²SCAN with a U was mostly too narrow, by up to 1.8 eV.", "r²SCAN+U can choose the wrong magnetic order, or give one to a crystal that really has none."], "values": {"mean_charges_e": {"Ni": 1.42, "Ta": 2.98, "Te": 2.48, "O": -1.23}, "charges_of_unlike_sites_e": {"O1": -1.25, "O2": -1.24, "O3": -1.22, "O4": -1.17, "O5": -1.29}, "mean_basin_volumes_Å3": {"Ni": 9.2, "Ta": 9.3, "Te": 16.2, "O": 12.9}}, "structure": {"cell": {"a": 4.971, "b": 6.533, "c": 6.574, "alpha": 83.94, "beta": 71.57, "gamma": 68.77}, "sites": [["Ni", "1a", 0, 0, 0], ["Ta", "2i", 0.3518, 0.3853, 0.871], ["Te", "2i", 0.2727, 0.2024, 0.4042], ["O", "2i", 0.0161, 0.3009, 0.0343], ["O", "2i", 0.2766, 0.4017, 0.5978], ["O", "2i", 0.3068, 0.9679, 0.6686], ["O", "2i", 0.3261, 0.8723, 0.1617], ["O", "2i", 0.3993, 0.4135, 0.1776]], "relaxed_in": "r²SCAN+U (U = 2.4 eV on Ni)", "starting_structure": "a calculated one from the Open Quantum Materials Database"}, "ground_state": {"method": "r²SCAN+U", "program": "our DFT code", "energy_above_hull_meV_per_atom": 24, "magnetic_order": "antiferromagnetic"}, "run_times": {"this_property": ["Our DFT code, r²SCAN+U single point with Bader charges (30 atoms, 120 k-points, spin-polarised): 69 s on 16 vCPUs (AMD EPYC)."]}}